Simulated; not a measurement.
{"defect": "Mg in place of Zr", "place": "3.2 Å from the electrode's outer plane at interface 1, in the monoclinic ZrO₂", "stack": "monoclinic ZrO₂(010) between TiN(001) electrodes with 5.5 more O per nm²", "series": ["Mg in place of the oxide's cation, in a stack of monoclinic ZrO₂(010) between TiN(001) electrodes with 5.5 more O per nm², by its depth", "Impurities in place of the oxide's cation at interface 1, in a stack of monoclinic ZrO₂(010) between TiN(001) electrodes with 5.5 more O per nm², by the element", "Mg in place of the oxide's cation at the interface, for monoclinic ZrO₂ between electrodes, by the electrode"], "model": "The clean cell has 300 atoms and an area of 108 Å², with sides of 10.7 and 10.8 Å. It repeats the electrode and the oxide with no vacuum, so it's a shorted capacitor with two interfaces, whose outer planes of metal are 22.0 Å apart. The electrode is 5 atomic planes of rock-salt TiN(001). It's strained by +3.3% and −2.3% in the plane, to fit the oxide, which has r²SCAN's lattice. The oxide has 6 O atoms beyond its formula for each interface. From interface 1 to 2, its planes of 8 cations have 14, 16, 16, 16, 16, 16, 16 and 14 O atoms before, between and after them. The learned potential PET-MAD annealed its faces from 2200 K, with springs that kept the electrode whole and the layers from mixing. r²SCAN took the lowest of 3 such stacks, tried 14 local disturbances on it (none of the last round lowered it by over 0.06 eV), and relaxed its atoms and period. It is one model, and a real interface has many structures.", "method": "Plane-wave PAW DFT, with waves that fade out about a cutoff of 510 eV and end at 561, a shifted 2×2×1 k-mesh and 0.2 eV of Gaussian smearing, extrapolated to none. The meta-GGA r²SCAN relaxed all the atoms. The screened hybrid HSE06, the meta-GGA LAK and the GGA PBEsol are single points on its structures. Each functional's last run had a search for lower electronic states, and a free spin unless a note says otherwise. A hybrid gives the oxide the widest gap of these, and is the least suited to the metal. The learned potential PET-MAD relaxed 13 starts at this site. r²SCAN relaxed 3 of the resulting forms. Before r²SCAN's lowest form was chosen, another learned potential relaxed 64 distortions of the best so far, which gave no new form to try. The lattice is the clean stack's. Every formation energy includes r²SCAN's step to a 4×4×1 mesh, which is −0.05 eV. The oxide's band edges are its bulk's in the same functional, lined up by the potential at its inner atoms. The cell is neutral, so any charge on the defect comes from the electrodes, whose Fermi level sets it. Every value is for this cell's 9.2 × 10¹³ defects per cm², with no correction to a lone defect. Inside the oxide that density favours smaller charges, lowers a positive defect's levels and raises a negative one's. No value has vibrations or temperature.", "known_errors": "Against 10 measured barriers for electrons, in stacks with stoichiometric interfaces, HSE06 was 1.34 eV off on average (42% of their size), mostly too low. That failed our check, as it did no better between like cases than predicting no change. Against 8 measured barriers for electrons, in stacks with oxidised interfaces, HSE06 was 0.80 eV off on average (25% of their size), mostly too low. That failed our check, as it did no better between like cases than predicting no change. A defect's shift of the barrier had the measured sign in 9 of 9 cases in HSE06, as a median over sites, though 7 of those medians were under 0.1 eV. No formation energy or size of a shift was checked. Where this model's barriers differ from a real gate's, a defect inside the oxide can take another charge there, and its energy differs by about its charge times that. In r²SCAN, doubling the cell's area (at one k-point) lowered the formation energies of charged defects inside the oxide by 0.07 to 0.21 eV in HfO₂ (four cases, averaging 3.5% of their mean size) and by 0.4 to 0.5 eV in SiO₂ (three, 23%). It moved two in amorphous Al₂O₃ by −0.1 and +0.7 eV, the second of which had rebuilt the small cell's glass, and two at an interface by up to 0.06 eV. A harder search, from other random starts, agreed within 0.02 eV in 22 of 23 sampled cases, and lowered one O vacancy in a glass by 1.4 eV (23%). Both used only PET-MAD. Further starts from another learned potential lowered 5 of 50 cases by over 0.1 eV, by a median of 0.4 eV (19%) and up to 4.8, and the method says whether this case had those. No search annealed, so a lower form can still be missed, above all in a glass.", "conventions": "A formation energy exchanges atoms with hcp Mg and hcp Zr. A solid element has its r²SCAN structure and no spin, and a hybrid's energy for a metal is a doubtful zero. Edges and peaks count from the Fermi level, and the near atoms' places from the defect, with z rising through the oxide from interface 1 to 2. The barrier runs from the Fermi level to the oxide's conduction edge. The bands' shift fades towards a far electrode because the two are shorted. The barrier's shift follows that of the bands back to the nearer interface, and a positive one raises the electrode's effective work function. A peak is one in the density of Kohn–Sham states on the oxide's atoms near the defect, between −5 and +2.8 eV, and isn't a charge transition level. An orbital of both spins that lay wholly on those atoms would count as two states.", "the_site_in_the_clean_stack_in_r²SCAN": [{"atom": "Zr130", "bonds_angstrom": ["O 2.03", "O 2.11", "O 2.12", "O 2.14", "O 2.16", "O 2.25", "O 2.36"], "bader_charge": 2.67}], "formation_energy_eV": {"HSE06": 2.21, "LAK": 2.14, "r²SCAN": 2.29, "PBEsol": 2.5}, "electron_barrier_of_the_clean_interface_eV": {"HSE06": 1.68, "LAK": 1.42, "r²SCAN": 1.39, "PBEsol": 1.18}, "shift_of_that_barrier_eV": {"HSE06": 0.22, "LAK": 0.2, "r²SCAN": 0.2, "PBEsol": 0.18}, "agreement_of_the_functionals": {"formation_energy": "the same sign in all, with a spread of 0.36 eV, or 16% of its mean size", "shift_of_the_barrier": "the same sign in all, with a spread of 0.04 eV, or 20% of its mean size"}, "relaxed_structure": {"r²SCAN": {"bonds_angstrom": {"Mg301": {"O289": 1.99, "O138": 1.99, "O142": 2.06, "O145": 2.1, "O293": 2.19}}, "new_bonds_between_host_atoms_angstrom": {"Ti103–O121": 2.48, "Ti104–O126": 2.01, "Ti118–O124": 2.05}, "broken_bonds_angstrom": {"N88–Ti118": 2.93, "N107–Ti118": 2.78}, "largest_move_of_a_host_atom_angstrom": {"within 5 Å": 0.63, "beyond": 0.16}, "near_atoms_angstrom": {"Mg301": [0.0, 0.0, 0.0], "O289": [-1.24, 0.64, -1.42], "O138": [0.12, 1.71, 1.02], "O142": [-1.33, -0.96, 1.24], "O145": [1.41, -0.77, 1.35], "O293": [1.41, -1.09, -1.27], "O126": [0.84, 2.18, -1.45], "O124": [-1.38, -2.03, -1.37], "Zr156": [0.01, -2.16, 2.32], "Ti105": [-0.3, 1.46, -2.86], "Zr134": [1.69, 2.82, 0.33], "Zr135": [2.76, -1.94, 0.06], "Ti118": [-2.25, -0.56, -2.51], "O150": [-2.6, 1.85, 1.49], "N102": [-0.49, -0.72, -3.41], "Zr136": [-2.69, -2.31, 0.22], "O139": [1.31, -3.18, 1.01]}}}, "electrons": {"HSE06": {"oxide_edges_nearest_the_defect_in_the_clean_stack_eV": {"valence": -3.52, "conduction": 1.69}, "those_edges_as_the_layer_of_defects_shifts_them_eV": {"valence": -3.37, "conduction": 1.84}, "peaks_that_it_adds_in_that_gap": "none found", "bader_electrons_gained_by_the_electrode": -0.9, "bader_charges": {"Mg301": 1.76, "O289": -1.23, "O138": -1.36, "O142": -1.42, "O145": -1.41, "O293": -1.31}, "their_changes_from_the_clean_stack": {"O289": -0.02, "O138": -0.04, "O142": -0.04, "O145": -0.02, "O293": 0.01}, "spin_on_the_near_atoms_muB": 0.0, "shift_of_the_oxide's_bands_eV_by_distance_from_that_interface": {"5 Å": 0.16, "8 Å": 0.14, "12 Å": 0.11, "15 Å": 0.08, "18 Å": 0.05}}, "LAK": {"oxide_edges_nearest_the_defect_in_the_clean_stack_eV": {"valence": -2.86, "conduction": 1.43}, "those_edges_as_the_layer_of_defects_shifts_them_eV": {"valence": -2.71, "conduction": 1.57}, "peaks_that_it_adds_in_that_gap": "none found", "bader_electrons_gained_by_the_electrode": -0.89, "bader_charges": {"Mg301": 1.77, "O289": -1.22, "O138": -1.35, "O142": -1.42, "O145": -1.4, "O293": -1.3}, "their_changes_from_the_clean_stack": {"O289": -0.02, "O138": -0.04, "O142": -0.04, "O145": -0.02, "O293": 0.01}, "spin_on_the_near_atoms_muB": 0.0, "shift_of_the_oxide's_bands_eV_by_distance_from_that_interface": {"5 Å": 0.14, "8 Å": 0.13, "12 Å": 0.1, "15 Å": 0.07, "18 Å": 0.05}}, "r²SCAN": {"oxide_edges_nearest_the_defect_in_the_clean_stack_eV": {"valence": -2.75, "conduction": 1.4}, "those_edges_as_the_layer_of_defects_shifts_them_eV": {"valence": -2.61, "conduction": 1.54}, "peaks_that_it_adds_in_that_gap": "none found", "bader_electrons_gained_by_the_electrode": -0.87, "bader_charges": {"Mg301": 1.77, "O289": -1.2, "O138": -1.34, "O142": -1.4, "O145": -1.39, "O293": -1.28}, "their_changes_from_the_clean_stack": {"O289": -0.03, "O138": -0.04, "O142": -0.04, "O145": -0.03, "O293": 0.01}, "spin_on_the_near_atoms_muB": 0.0, "shift_of_the_oxide's_bands_eV_by_distance_from_that_interface": {"5 Å": 0.14, "8 Å": 0.13, "12 Å": 0.1, "15 Å": 0.07, "18 Å": 0.05}}, "PBEsol": {"oxide_edges_nearest_the_defect_in_the_clean_stack_eV": {"valence": -2.4, "conduction": 1.19}, "those_edges_as_the_layer_of_defects_shifts_them_eV": {"valence": -2.27, "conduction": 1.32}, "peaks_that_it_adds_in_that_gap": "none found", "bader_electrons_gained_by_the_electrode": -0.82, "bader_charges": {"Mg301": 1.74, "O289": -1.15, "O138": -1.29, "O142": -1.35, "O145": -1.33, "O293": -1.23}, "their_changes_from_the_clean_stack": {"O289": -0.03, "O138": -0.05, "O142": -0.05, "O145": -0.03, "O293": 0.01}, "spin_on_the_near_atoms_muB": 0.0, "shift_of_the_oxide's_bands_eV_by_distance_from_that_interface": {"5 Å": 0.13, "8 Å": 0.12, "12 Å": 0.1, "15 Å": 0.07, "18 Å": 0.04}}}, "run_times": ["search of the defect's forms with the learned potential PET-MAD (300 atoms): 309 s on 16 vCPUs (AMD EPYC).", "relaxation with r²SCAN, 4 runs (300 atoms): 106 to 509 s each on 16 vCPUs (AMD EPYC).", "single point with r²SCAN, 4 runs (300 atoms): 220 to 1,046 s each on 32 vCPUs (AMD EPYC, Intel Xeon).", "relaxations with a learned potential, and not DFT (300 atoms): 16 s on one shared H100.", "single point with HSE06, 2 runs (300 atoms): 268 to 459 s each on one H200.", "single point with LAK, 2 runs (300 atoms): 577 to 1,203 s each on 32 vCPUs (AMD EPYC).", "single point with PBEsol, 2 runs (300 atoms): 418 to 774 s each on 32 vCPUs (AMD EPYC)."]}